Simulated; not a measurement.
{"material": "amorphous SiO₂/largely crystalline HfO₂ with an oxide layer of 75% Sn and 25% Ca", "family": "dipole layers between amorphous silica and largely crystalline hafnia", "design": {"dopant": "Ca", "codopant": "Sn", "share": 75}, "added_cations_1e14_per_cm2": {"Ca": 1.81, "Sn": 5.44}, "method": "Learned potentials made this structure. NEP89 quenched the two films, and PET-MAD relaxed them, and then, with every mass set to 25 u, melted the middle of the stack at 5000 K, held it at 3200 K for 4.5 ps, cooled it to 1400 K in 9 ps and then to 100 K, and relaxed it. r²SCAN at 500 eV (PAW, Γ point, dipole correction) then relaxed it for up to 12 steps, towards 0.12 eV/Å. Atoms tagged 0 stayed where the potentials put them, and those tagged 2 moved as one body. The undoped stacks' and crystalline oxides' values were calculated beforehand in the DFT code, with the same PAW files. A threshold shift is the vacuum step of a blank, which is the same stack with a layer of HfO₂, less this stack's.", "check_against_measurements": "This method missed its check: for six elements, differences between mean shifts were 0.32 V off, where 0.25 was allowed and predicting no change gives 0.44. That supports a large change's direction, and not its size. The other quantities are unchecked. No measured shift was compared for Ca. No measured shift was compared for Sn.", "limits": "There is no silicon channel, gate metal or fixed charge, and the layer was put at the interface by hand. The potentials have no explicit long-range electrostatics. PET-MAD's energies favour large dipoles more than r²SCAN's do, so it probably exaggerates differences between layers. The slab's free faces can set its gap. The melt's height is fixed by an assumed volume for each oxide, which the added thickness mostly repeats.", "note": "This is one small glass. Its step scatters from glass to glass by 0.6 to 1.2 V, depending on the layer, so only the mean of many is a prediction. A state's shares are as the DFT code divides it among the atoms, and another division would give other shares.", "zero_of_the_shifts": "The blank only adds HfO₂ to HfO₂, which should shift nothing, yet its vacuum step lies 0.26 ± 0.05 V from that of the stack with no layer, for an unknown cause. So the zero of these shifts is unsure by about that much, and those from the blank were mostly more negative than the measured ones. This layer's mean shift is negative from the blank and positive from the stack with no layer, so the calculation doesn't show which way it moves a threshold.", "threshold_shift_of_all_cells_V": {"mean": -0.205, "standard_error": 0.081, "cells": 120, "mean_from_the_stack_with_no_layer": 0.043}, "r2SCAN": {"vacuum_step_hafnia_less_silica_eV": -1.938, "slab_gap_eV": 3.08, "highest_filled_state_shares": {"O": 0.96, "Si": 0.01, "Hf": 0.01, "Sn": 0.02, "Ca": 0.0}, "lowest_empty_state_shares": {"O": 0.59, "Si": 0.02, "Hf": 0.04, "Sn": 0.33, "Ca": 0.02}, "threshold_shift_V": 0.573, "largest_force_left_eV_per_angstrom": 0.085, "dopants": {"Ca": {"effective_coordination_number": 4.82, "oxygen_bond_angstrom": 2.41, "share_of_its_oxygens_on_Si": 0.45, "share_of_its_oxygens_on_Hf": 0.45}, "Sn": {"effective_coordination_number": 5.08, "oxygen_bond_angstrom": 2.03, "share_of_its_oxygens_on_Si": 0.43, "share_of_its_oxygens_on_Hf": 0.35}}, "Si_O_Si_bridges": 43, "oxygens_on_one_Si": 11, "O_O_bonds": 0}, "structure_from_the_learned_potentials": {"cell_angstrom": [10.5, 10.5, 29.0], "elements": "O O O O O Si Si O Si Si Si Si O O O O O O Si O O O Si O Si Si O Si Si O O O O O O Si O O O O Si O O O O Si Si Si O O O Si Si Si O O O O O O O Si O O O Si O O Si Si O O Hf O O O Hf Hf O O O O Hf O O Hf O O Hf O Hf O O O Hf O O O O O Hf Hf O O O O O O O Hf O O O O O O O Hf Hf Hf Hf O O O O O Hf O O Hf Hf O O Hf Hf O O Hf Hf O Hf Hf O O O O O O O Sn Sn Ca O Ca O Sn O Sn O Sn O O O O Sn O", "tags": "0001110111010010110000111011001110100011000101001010110000100111100011111221121121211121112222111222211222222112111211222111222222121121121112211111111111111111111111", "positions_angstrom": [[0.65, 7.372, 8.527], [7.923, 1.244, 8.756], [8.606, 9.774, 5.743], [1.577, 6.668, 18.242], [2.493, 0.108, 11.169], [7.571, 7.141, 9.886], [7.054, 9.508, 6.185], [6.668, 8.406, 10.313], [8.018, 2.88, 9.126], [7.335, 8.538, 14.888], [3.577, 5.791, 7.118], [3.208, 9.608, 12.203], [9.646, 9.429, 8.05], [1.666, 3.479, 5.191], [9.082, 7.637, 10.037], [0.365, 2.667, 7.289], [4.82, 10.43, 15.86], [2.36, 6.64, 10.799], [6.63, 6.561, 6.921], [2.725, 1.775, 6.812], [2.504, 6.864, 6.518], [7.392, 6.573, 8.365], [10.006, 2.704, 11.379], [0.564, 3.776, 11.94], [6.262, 4.684, 10.936], [6.426, 0.661, 8.493], [5.624, 0.308, 9.838], [2.073, 4.098, 12.467], [10.016, 9.482, 6.482], [9.395, 3.806, 5.418], [9.3, 3.244, 10.028], [7.365, 5.876, 10.864], [8.328, 7.603, 14.124], [0.58, 0.2, 6.299], [4.471, 8.987, 11.431], [1.262, 1.297, 7.302], [8.175, 3.65, 7.731], [7.003, 2.709, 5.492], [6.697, 3.454, 9.923], [4.88, 5.405, 10.396], [0.353, 3.848, 6.142], [1.536, 0.612, 8.731], [5.041, 6.431, 7.209], [2.858, 4.05, 11.016], [3.737, 4.37, 6.372], [1.778, 6.91, 12.322], [5.783, 1.675, 5.801], [3.136, 2.977, 5.807], [2.42, 5.603, 13.079], [4.432, 2.27, 5.074], [3.618, 10.484, 13.505], [7.929, 3.869, 6.144], [3.252, 5.398, 10.164], [1.177, 0.257, 10.27], [6.676, 9.743, 7.758], [6.801, 7.912, 6.016], [5.627, 1.62, 7.435], [6.175, 0.134, 5.359], [6.666, 8.081, 16.375], [0.434, 5.36, 6.759], [0.163, 8.031, 6.066], [10.189, 8.444, 9.231], [0.206, 6.905, 12.713], [6.254, 4.165, 12.481], [0.467, 9.314, 10.328], [0.928, 6.899, 6.972], [2.892, 5.455, 8.549], [7.207, 5.324, 6.034], [5.876, 9.648, 10.968], [5.112, 8.881, 16.289], [5.788, 8.684, 14.332], [2.313, 8.382, 12.805], [10.442, 2.565, 18.756], [1.525, 0.122, 21.913], [10.269, 8.227, 23.923], [6.708, 4.079, 20.159], [6.912, 7.696, 18.475], [3.272, 1.539, 22.397], [10.496, 9.21, 19.694], [10.251, 1.209, 20.287], [6.774, 0.169, 23.868], [1.485, 1.211, 18.242], [10.27, 6.787, 22.4], [8.504, 2.367, 15.401], [6.426, 3.627, 16.827], [8.505, 5.075, 19.842], [5.021, 7.902, 22.11], [3.416, 9.138, 19.909], [1.673, 10.299, 19.722], [8.084, 4.904, 14.726], [5.022, 9.375, 23.498], [8.533, 5.373, 21.914], [3.272, 0.17, 23.87], [8.518, 7.899, 22.112], [3.192, 2.358, 18.329], [3.288, 1.246, 20.216], [5.09, 6.561, 18.288], [6.768, 8.228, 23.926], [5.021, 2.653, 22.106], [6.773, 5.418, 23.869], [5.022, 4.125, 23.497], [1.307, 5.433, 19.828], [6.856, 6.585, 20.255], [10.274, 5.418, 23.874], [3.272, 5.42, 23.871], [3.272, 8.229, 23.924], [8.533, 0.122, 21.914], [1.524, 5.372, 21.914], [10.274, 0.167, 23.871], [0.039, 8.09, 17.609], [10.228, 4.038, 20.118], [8.522, 2.65, 22.111], [3.253, 6.321, 20.21], [8.066, 5.859, 17.989], [8.444, 3.312, 18.537], [1.521, 7.9, 22.113], [7.789, 10.121, 15.034], [3.326, 7.753, 18.36], [3.27, 6.79, 22.399], [6.769, 6.789, 22.4], [1.522, 9.375, 23.499], [6.882, 9.245, 19.873], [3.759, 7.986, 16.278], [1.837, 3.685, 18.983], [5.026, 0.126, 21.913], [10.274, 2.978, 23.921], [8.522, 9.374, 23.499], [6.77, 2.979, 23.923], [1.525, 2.65, 22.11], [1.524, 4.124, 23.498], [8.745, 10.229, 19.665], [3.274, 2.978, 23.923], [10.449, 9.395, 16.089], [5.12, 5.372, 19.866], [6.771, 1.54, 22.398], [10.122, 6.512, 20.223], [9.098, 0.87, 17.943], [8.525, 4.124, 23.498], [5.142, 10.391, 19.752], [6.807, 1.268, 20.153], [6.406, 2.728, 18.68], [10.273, 1.537, 22.397], [5.023, 5.375, 21.912], [4.571, 3.737, 18.904], [10.397, 3.555, 16.922], [0.258, 4.543, 14.386], [1.895, 9.17, 17.869], [8.885, 2.365, 12.489], [2.926, 2.955, 16.398], [9.373, 0.585, 15.921], [1.199, 3.144, 15.326], [2.218, 9.939, 15.538], [8.652, 8.659, 18.181], [4.605, 3.692, 15.084], [5.197, 9.065, 18.021], [7.594, 3.164, 13.681], [0.677, 1.237, 15.209], [8.386, 4.17, 16.618], [4.994, 1.273, 18.254], [9.778, 6.257, 14.363], [5.938, 2.14, 14.201], [0.241, 1.335, 10.98], [2.572, 3.15, 13.699], [6.527, 10.414, 12.239], [5.581, 0.21, 13.971], [10.119, 6.7, 16.253]]}, "structure_after_r2SCAN": {"cell_angstrom": [10.5, 10.5, 29.0], "elements": "O O O O O Si Si O Si Si Si Si O O O O O O Si O O O Si O Si Si O Si Si O O O O O O Si O O O O Si O O O O Si Si Si O O O Si Si Si O O O O O O O Si O O O Si O O Si Si O O Hf O O O Hf Hf O O O O Hf O O Hf O O Hf O Hf O O O Hf O O O O O Hf Hf O O O O O O O Hf O O O O O O O Hf Hf Hf Hf O O O O O Hf O O Hf Hf O O Hf Hf O O Hf Hf O Hf Hf O O O O O O O Sn Sn Ca O Ca O Sn O Sn O Sn O O O O Sn O", "tags": "0001110111010010110000111011001110100011000101001010110000100111100011111221121121211121112222111222211222222112111211222111222222121121121112211111111111111111111111", "positions_angstrom": [[0.65, 7.372, 8.527], [7.923, 1.244, 8.756], [8.606, 9.774, 5.743], [1.595, 6.366, 18.011], [2.511, 0.064, 11.136], [7.58, 7.104, 9.884], [7.054, 9.508, 6.185], [6.641, 8.353, 10.253], [8.04, 2.868, 9.107], [7.331, 8.27, 14.682], [3.577, 5.791, 7.118], [3.212, 9.554, 12.156], [9.646, 9.429, 8.05], [1.666, 3.479, 5.191], [9.077, 7.633, 10.044], [0.365, 2.667, 7.289], [4.881, 10.164, 15.751], [2.442, 6.632, 10.785], [6.63, 6.561, 6.921], [2.725, 1.775, 6.812], [2.504, 6.864, 6.518], [7.392, 6.573, 8.365], [10.034, 2.694, 11.279], [0.56, 3.803, 11.811], [6.273, 4.651, 10.926], [6.426, 0.661, 8.493], [5.616, 0.296, 9.831], [2.059, 4.061, 12.386], [10.016, 9.482, 6.482], [9.395, 3.806, 5.418], [9.372, 3.228, 9.92], [7.382, 5.841, 10.875], [8.31, 7.35, 13.886], [0.58, 0.2, 6.299], [4.468, 8.931, 11.381], [1.262, 1.297, 7.302], [8.175, 3.65, 7.731], [7.003, 2.709, 5.492], [6.741, 3.418, 9.943], [4.913, 5.371, 10.356], [0.353, 3.848, 6.142], [1.536, 0.612, 8.731], [5.041, 6.431, 7.209], [2.876, 4.026, 10.96], [3.737, 4.37, 6.372], [1.83, 6.852, 12.289], [5.783, 1.675, 5.801], [3.136, 2.977, 5.807], [2.469, 5.538, 13.041], [4.432, 2.27, 5.074], [3.643, 10.417, 13.455], [7.929, 3.869, 6.144], [3.29, 5.374, 10.136], [1.189, 0.23, 10.256], [6.676, 9.743, 7.758], [6.801, 7.912, 6.016], [5.627, 1.62, 7.435], [6.175, 0.134, 5.359], [6.686, 7.755, 16.155], [0.434, 5.36, 6.759], [0.163, 8.031, 6.066], [10.18, 8.436, 9.228], [0.252, 6.806, 12.62], [6.211, 4.104, 12.464], [0.469, 9.295, 10.325], [0.928, 6.899, 6.972], [2.892, 5.455, 8.549], [7.207, 5.324, 6.034], [5.87, 9.592, 10.908], [5.142, 8.58, 16.06], [5.762, 8.453, 14.178], [2.327, 8.333, 12.8], [10.478, 2.242, 18.53], [1.557, -0.237, 21.669], [10.301, 7.868, 23.679], [6.731, 3.751, 19.912], [6.935, 7.38, 18.25], [3.304, 1.179, 22.153], [10.517, 8.899, 19.446], [10.286, 0.877, 20.046], [6.806, -0.191, 23.624], [1.517, 0.889, 17.984], [10.302, 6.428, 22.156], [8.505, 2.111, 15.204], [6.46, 3.365, 16.624], [8.536, 4.736, 19.616], [5.053, 7.542, 21.866], [3.442, 8.802, 19.685], [1.703, 9.98, 19.482], [8.139, 4.686, 14.574], [5.054, 9.016, 23.254], [8.565, 5.014, 21.67], [3.304, -0.19, 23.625], [8.55, 7.54, 21.868], [3.222, 2.04, 18.086], [3.304, 0.912, 19.975], [5.112, 6.237, 18.044], [6.8, 7.868, 23.682], [5.053, 2.294, 21.862], [6.805, 5.058, 23.625], [5.054, 3.765, 23.253], [1.336, 5.104, 19.583], [6.88, 6.249, 20.014], [10.306, 5.059, 23.629], [3.304, 5.06, 23.627], [3.304, 7.87, 23.68], [8.565, -0.238, 21.67], [1.556, 5.012, 21.67], [10.306, -0.192, 23.627], [0.062, 7.827, 17.41], [10.264, 3.71, 19.89], [8.554, 2.291, 21.867], [3.28, 5.979, 19.964], [8.107, 5.554, 17.772], [8.478, 2.994, 18.322], [1.553, 7.541, 21.869], [7.78, 9.851, 14.867], [3.348, 7.432, 18.123], [3.302, 6.43, 22.154], [6.801, 6.429, 22.156], [1.554, 9.015, 23.255], [6.896, 8.903, 19.67], [3.768, 7.72, 16.053], [1.866, 3.354, 18.755], [5.058, -0.234, 21.669], [10.306, 2.618, 23.677], [8.554, 9.014, 23.255], [6.802, 2.62, 23.678], [1.556, 2.291, 21.865], [1.556, 3.764, 23.254], [8.741, 9.92, 19.427], [3.306, 2.619, 23.679], [10.476, 9.16, 15.904], [5.144, 5.042, 19.619], [6.803, 1.181, 22.154], [10.15, 6.18, 19.979], [9.111, 0.576, 17.712], [8.557, 3.764, 23.254], [5.17, 10.054, 19.513], [6.868, 0.922, 19.903], [6.432, 2.406, 18.437], [10.305, 1.178, 22.153], [5.055, 5.015, 21.668], [4.592, 3.408, 18.672], [10.424, 3.297, 16.724], [0.365, 4.386, 14.246], [1.935, 8.868, 17.643], [8.87, 2.335, 12.328], [2.948, 2.675, 16.175], [9.383, 0.329, 15.697], [1.209, 2.898, 15.141], [2.219, 9.717, 15.367], [8.656, 8.372, 17.954], [4.55, 3.544, 14.801], [5.229, 8.736, 17.807], [7.553, 2.988, 13.55], [0.662, 1.008, 14.972], [8.42, 3.904, 16.433], [5.025, 0.95, 18.041], [9.781, 6.033, 14.18], [5.914, 1.969, 14.056], [0.286, 1.319, 10.979], [2.572, 3.022, 13.528], [6.57, 10.288, 12.19], [5.616, 0.028, 13.904], [10.114, 6.47, 16.055]]}, "run_times": ["melt and quench of 2 cells with the learned potential PET-MAD, 64 runs (166 atoms): 2,030 to 5,473 s each on 4 vCPUs (AMD EPYC, Intel Xeon).", "r²SCAN relaxation, 126 runs (166 atoms): 122 to 878 s each on 16 vCPUs (AMD EPYC, Intel Xeon).", "HSE06 single point, 4 runs (166 atoms): 543 to 712 s each on 16 vCPUs (AMD EPYC, Intel Xeon)."]}